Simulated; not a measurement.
{"molecule": "W(iPr)Cl5", "what": "How pentachloro(isopropyl)tungsten ionises, takes up an electron and breaks into ions, in the gas", "formula": "C3H7Cl5W", "ligands": {"iPr": "isopropyl"}, "about": "Each species is calculated as one molecule in vacuum, in its lowest form found. Molecules are chosen to fill series, and some have never been made.", "series": ["The ions of WCl5X, in the gas", "Ions by the loss of X from WCl5X, in the gas", "Ions by the loss of Cl from WCl5X, in the gas"], "method": {"program": "PySCF 2.15.1, with density fitting. Our own code converges most of its orbitals, by direct minimisation, moves the atoms, and does some of its sums in a faster order.", "structures": "Relaxed in ωB97X-D3(BJ) and def2-TZVP (def2-SVP on C and H past 12 atoms), with core potentials beyond Kr, and with diffuse s and p functions for an anion. Differences of its forces gave the harmonic vibrations. Hirshfeld's charges and spins rest on spherical, spin-restricted Hartree–Fock atoms in their ground configurations, with fractional fillings.", "search": "A neutral's shapes, conformers and spins were searched with the learned potential OrbMol-v2, and then with DFT. Each ion was relaxed in its likely spins, first in def2-SVP, from the neutral's structure, from forms that the potential proposed and, with up to 8 atoms, from stretched and bent ones. It's the lowest form that any start reached, even if its bonds changed. Other isomers weren't searched for, and may lie lower.", "energies": "Differences of single points on those structures, with all electrons and scalar relativity (X2C), in x2c-TZVPPall with diffuse s, p and d functions (on H, x2c-TZVPall with a diffuse s). Each electronic state is the lowest found in ωB97X-D3(BJ), and the other methods start from it. Open shells are unrestricted, and so is a singlet where that was found to lower it. The main method is ωB97M-V, whose VV10 term is added after convergence, and B2GP-PLYP is a double hybrid. Each species has the spin that is lowest in ωB97M-V, unless all three other functionals put another lower. PBE0, and r²SCAN more so, tend to spread a hole or an extra electron too widely, which makes such ions too stable. An anion counts only if it holds its electron, in ωB97M-V and at its own structure, since the energy of one that doesn't depends on the basis.", "shared_terms": "Every method's value includes the same spin–orbit shift, from two-component X2C with Boettger's screening, in a split-valence basis, with 30% exact and 70% non-collinear Slater exchange, whose spin part is scaled where a transition metal's spin would otherwise change. In tests that scaling itself lowered a state by up to 0.14 eV (2% of an ionisation energy), and which states had it isn't recorded. The shift can also miss much of a degenerate level's lowering, which matters most in small radicals of heavy metals. Adiabatic values and thresholds are for 0 K, with the same unscaled zero-point energies. Vertical ones have none. An affinity is positive where the anion lies below the neutral.", "neutrals_whose_search_was_refined_in_PBE0-D3(BJ)_in_dft": ["W(iPr)Cl5", "WCl5", "iPr"]}, "checks_against_measurements": ["On 24 measured vertical ionisation energies of transition metals' compounds (d⁰ and d¹⁰ halides and oxides, metallocenes and two carbonyls), ωB97M-V is off by a mean of 0.22 eV (2.3%), which passes the limit of 5% that was set beforehand, as do its trends. It had no case like this one, so this counts as unchecked.", "On 23 measured adiabatic ionisation energies of transition metals' compounds (small oxides, carbonyls, Cp compounds and three monofluorides), ωB97M-V is off by a mean of 0.22 eV (2.9%), which passes the limit of 5% that was set beforehand, as do its trends. It had no case like this one, so this counts as unchecked.", "On 36 measured adiabatic electron affinities of transition metals' compounds (mostly oxides and carbonyls, with only two halides), ωB97M-V is off by a mean of 0.20 eV (9.8%), which passes the limit of 12% that was set beforehand, as do its trends. It had no case like this one, so this counts as unchecked.", "On 14 measured vertical detachment energies (two thirds of them of metal halides' closed-shell anions), ωB97M-V is off by a mean of 0.13 eV (2.7%), but that is too few to judge. It gave no value for 1 more. Its mean signed error is -2.0%, and its largest is 0.22 eV. Its differences between related molecules are 17% off, and 5 of the 5 that are clearly not zero have the right sign. The other methods' mean errors are PBE0-D3(BJ) 11.1% on 14, r²SCAN-D4 15.0% on 14, B2GP-PLYP-D3(BJ) 5.4% on 14, CCSD(T) 1.2% on 14.", "On 16 measured thresholds of dissociative ionisation (of halomethanes, three hydrides and three carbonyls), ωB97M-V is off by a mean of 0.25 eV (2.1%), which passes the limit of 3% that was set beforehand, as do its trends. It had no case like this one, so this counts as unchecked.", "Vertical affinities and the other thresholds have no check of their own."], "check_of_the_search": "120 of these molecules, of up to 25 atoms, were drawn at random and calculated again from other starts, with twice the search. Of 63 main-group ones, 59 kept their ionisation energies and adiabatic affinity within 0.05 eV (about 0.5% of an ionisation energy), and in 1 a value changed by over 0.2 eV or only one search found the ion. Of 57 with a transition metal, 54 kept their ionisation energies and adiabatic affinity within 0.05 eV (about 0.5% of an ionisation energy), and in none a value changed by over 0.2 eV or only one search found the ion.", "check_in_a_second_code": "Psi4 1.11 repeated ωB97M-V's single points for 56 small molecules drawn at random, from its own first guess and with no search for the electronic state. Of 99 adiabatic ionisation energies and affinities, 88 agree within 0.02 eV (about 0.2% of an ionisation energy, or 1% of an affinity), and 9 differ by over 0.1 eV. In 8 of those Psi4's total energies are the higher, as they would be if it stopped in a higher state. The median difference is 0.3 meV. ", "doubts": ["Some of these results are doubtful; see the notes after them."], "ionisation": {"vertical_ionisation_energy": {"eV": {"ωB97M-V": 9.72, "PBE0-D3(BJ)": 9.41, "r²SCAN-D4": 9.2, "B2GP-PLYP-D3(BJ)": 9.49}, "agreement": "They agree on its sign, and span 0.52 eV (5% of ωB97M-V's).", "of_which_eV": {"spin–orbit": 0.01}}, "adiabatic_ionisation_energy": {"the_ion_is": "rearranged", "eV": {"ωB97M-V": 6.95, "PBE0-D3(BJ)": 7.05, "r²SCAN-D4": 7.21, "B2GP-PLYP-D3(BJ)": 7.28}, "agreement": "They agree on its sign, and span 0.33 eV (5% of ωB97M-V's).", "of_which_eV": {"zero-point": 0.03, "spin–orbit": -0.05}}, "the_ion's_relaxation_from_the_neutral's_structure_in_ωB97M-V_eV": -2.74, "the_orbital_that_is_emptied_in_ωB97M-V": {"percent_on": {"Cl 3p": 41, "C 2p": 31, "W 5d": 18, "H 1s": 7}, "rms_radius_Å": 2.2, "without_that_electron_it_is_a": "doublet"}, "notes": ["W(iPr)Cl5⁺ has 1 stretched or broken W–C bond (3.81 Å) and 1 new C–Cl contact at a bonding distance (1.88 Å).", "A spectrum is unlikely to show the adiabatic value, since that form is so unlike the neutral, and a barrier may lie between them."]}, "attachment": {"vertical_electron_affinity": {"eV": {"ωB97M-V": 3.57, "PBE0-D3(BJ)": 3.29, "r²SCAN-D4": 3.07, "B2GP-PLYP-D3(BJ)": 3.18}, "agreement": "They agree on its sign, and span 0.50 eV (14% of ωB97M-V's).", "of_which_eV": {"spin–orbit": 0.1}}, "adiabatic_electron_affinity": {"eV": {"ωB97M-V": 3.9, "PBE0-D3(BJ)": 3.58, "r²SCAN-D4": 3.43, "B2GP-PLYP-D3(BJ)": 3.49}, "agreement": "They agree on its sign, and span 0.47 eV (12% of ωB97M-V's).", "of_which_eV": {"zero-point": 0.04, "spin–orbit": 0.11}}, "anion's_vertical_detachment_energy": {"eV": {"ωB97M-V": 4.16, "PBE0-D3(BJ)": 3.82, "r²SCAN-D4": 3.56, "B2GP-PLYP-D3(BJ)": 3.68}, "agreement": "They agree on its sign, and span 0.60 eV (14% of ωB97M-V's).", "of_which_eV": {"spin–orbit": 0.11}}, "the_ion's_relaxation_from_the_neutral's_structure_in_ωB97M-V_eV": -0.28, "the_extra_electron's_orbital_in_the_relaxed_anion_in_ωB97M-V": {"percent_on": {"W 5d": 65, "Cl 3p": 31, "beyond the free atoms' filled and partly filled shells": 4}, "rms_radius_Å": 1.8, "without_that_electron_it_is_a": "singlet"}}, "breaking": {"a_threshold_is": "The least energy that an electron has to bring, for two parts at rest in their lowest forms. An ion can appear later than that, since no barrier or rate of breaking is calculated, and attachment happens only at the molecule's resonances, which aren't calculated either. A negative threshold means that the step gives out energy. To break a bond into neutrals or an ion pair, an electron usually has to excite the molecule first, which can take several eV more than the energy given. Only the breaks that are listed were calculated, and another, such as one within a ligand or the loss of H2 or HX, may need less.", "breaks": [{"parts": [{"species": "WCl5", "name": "tungsten pentachloride", "spins": {"WCl5": "doublet", "WCl5⁺": "singlet", "WCl5⁻": "triplet"}, "in_ωB97M-V_eV": {"adiabatic ionisation energy": 8.82, "adiabatic electron affinity": 3.58}}, {"species": "iPr", "name": "isopropyl radical", "spins": {"iPr": "doublet", "iPr⁺": "singlet", "iPr⁻": "singlet"}, "in_ωB97M-V_eV": {"adiabatic ionisation energy": 7.24, "adiabatic electron affinity": -0.29}}], "thresholds": [{"bond dissociation energy at 0 K": "W(iPr)Cl5 → WCl5 + iPr", "eV": {"ωB97M-V": 0.69, "PBE0-D3(BJ)": 0.76, "r²SCAN-D4": 0.77, "B2GP-PLYP-D3(BJ)": 1.03}, "agreement": "They agree on its sign, and span 0.34 eV (49% of ωB97M-V's).", "of_which_eV": {"zero-point": -0.17, "spin–orbit": -0.09}}, {"dissociative ionisation": "e⁻ + W(iPr)Cl5 → WCl5⁺ + iPr + 2 e⁻", "eV": {"ωB97M-V": 9.51, "PBE0-D3(BJ)": 9.3, "r²SCAN-D4": 9.1, "B2GP-PLYP-D3(BJ)": 9.43}, "agreement": "They agree on its sign, and span 0.41 eV (4% of ωB97M-V's).", "of_which_eV": {"zero-point": -0.15, "spin–orbit": 0.03}, "dissociation_energy_of_W(iPr)Cl5⁺_into_these_in_ωB97M-V_eV": 2.55}, {"dissociative ionisation": "e⁻ + W(iPr)Cl5 → WCl5 + iPr⁺ + 2 e⁻", "eV": {"ωB97M-V": 7.93, "PBE0-D3(BJ)": 8.13, "r²SCAN-D4": 8.19, "B2GP-PLYP-D3(BJ)": 8.36}, "agreement": "They agree on its sign, and span 0.43 eV (5% of ωB97M-V's).", "of_which_eV": {"zero-point": -0.16, "spin–orbit": -0.09}, "dissociation_energy_of_W(iPr)Cl5⁺_into_these_in_ωB97M-V_eV": 0.98}, {"dissociative attachment": "e⁻ + W(iPr)Cl5 → WCl5⁻ + iPr", "eV": {"ωB97M-V": -2.89, "PBE0-D3(BJ)": -2.54, "r²SCAN-D4": -2.35, "B2GP-PLYP-D3(BJ)": -2.24}, "agreement": "They agree on its sign, and span 0.65 eV (22% of ωB97M-V's).", "of_which_eV": {"zero-point": -0.19, "spin–orbit": -0.02}, "dissociation_energy_of_W(iPr)Cl5⁻_into_these_in_ωB97M-V_eV": 1.01}, {"dissociative attachment": "e⁻ + W(iPr)Cl5 → WCl5 + iPr⁻", "eV": {"ωB97M-V": 0.98, "PBE0-D3(BJ)": 1.17, "r²SCAN-D4": 1.19, "B2GP-PLYP-D3(BJ)": 1.38}, "agreement": "They agree on its sign, and span 0.40 eV (41% of ωB97M-V's).", "of_which_eV": {"zero-point": -0.22, "spin–orbit": -0.09}, "dissociation_energy_of_W(iPr)Cl5⁻_into_these_in_ωB97M-V_eV": 4.88}, {"ion pair": "e⁻ + W(iPr)Cl5 → WCl5⁻ + iPr⁺ + e⁻", "eV": {"ωB97M-V": 4.35, "PBE0-D3(BJ)": 4.83, "r²SCAN-D4": 5.07, "B2GP-PLYP-D3(BJ)": 5.09}, "agreement": "They agree on its sign, and span 0.74 eV (17% of ωB97M-V's).", "of_which_eV": {"zero-point": -0.18, "spin–orbit": -0.02}}]}, {"parts": [{"species": "W(iPr)Cl4", "name": "tetrachloro(isopropyl)tungsten", "spins": {"W(iPr)Cl4": "doublet", "W(iPr)Cl4⁺": "singlet", "W(iPr)Cl4⁻": "triplet"}, "in_ωB97M-V_eV": {"adiabatic ionisation energy": 8.15, "adiabatic electron affinity": 3.06}}, {"species": "Cl", "name": "chlorine atom", "spins": {"Cl": "doublet", "Cl⁺": "triplet", "Cl⁻": "singlet"}, "in_ωB97M-V_eV": {"adiabatic ionisation energy": 12.99, "adiabatic electron affinity": 3.59}}], "thresholds": [{"bond dissociation energy at 0 K": "W(iPr)Cl5 → W(iPr)Cl4 + Cl", "eV": {"ωB97M-V": 1.76, "PBE0-D3(BJ)": 1.96, "r²SCAN-D4": 2.16, "B2GP-PLYP-D3(BJ)": 2.11}, "agreement": "They agree on its sign, and span 0.40 eV (23% of ωB97M-V's).", "of_which_eV": {"zero-point": -0.06, "spin–orbit": -0.14}}, {"dissociative ionisation": "e⁻ + W(iPr)Cl5 → W(iPr)Cl4⁺ + Cl + 2 e⁻", "eV": {"ωB97M-V": 9.91, "PBE0-D3(BJ)": 9.85, "r²SCAN-D4": 9.87, "B2GP-PLYP-D3(BJ)": 9.9}, "agreement": "They agree on its sign, and span 0.06 eV (1% of ωB97M-V's).", "of_which_eV": {"zero-point": -0.04, "spin–orbit": -0.06}, "dissociation_energy_of_W(iPr)Cl5⁺_into_these_in_ωB97M-V_eV": 2.96}, {"dissociative ionisation": "e⁻ + W(iPr)Cl5 → W(iPr)Cl4 + Cl⁺ + 2 e⁻", "eV": {"ωB97M-V": 14.75, "PBE0-D3(BJ)": 14.93, "r²SCAN-D4": 15.19, "B2GP-PLYP-D3(BJ)": 15.0}, "agreement": "They agree on its sign, and span 0.44 eV (3% of ωB97M-V's).", "of_which_eV": {"zero-point": -0.06, "spin–orbit": -0.11}, "dissociation_energy_of_W(iPr)Cl5⁺_into_these_in_ωB97M-V_eV": 7.8}, {"dissociative attachment": "e⁻ + W(iPr)Cl5 → W(iPr)Cl4⁻ + Cl", "eV": {"ωB97M-V": -1.29, "PBE0-D3(BJ)": -0.86, "r²SCAN-D4": -0.5, "B2GP-PLYP-D3(BJ)": -0.68}, "agreement": "They agree on its sign, and span 0.79 eV (61% of ωB97M-V's).", "of_which_eV": {"zero-point": -0.09, "spin–orbit": -0.09}, "dissociation_energy_of_W(iPr)Cl5⁻_into_these_in_ωB97M-V_eV": 2.6}, {"dissociative attachment": "e⁻ + W(iPr)Cl5 → W(iPr)Cl4 + Cl⁻", "eV": {"ωB97M-V": -1.82, "PBE0-D3(BJ)": -1.56, "r²SCAN-D4": -1.41, "B2GP-PLYP-D3(BJ)": -1.4}, "agreement": "They agree on its sign, and span 0.42 eV (23% of ωB97M-V's).", "of_which_eV": {"zero-point": -0.06, "spin–orbit": -0.1}, "dissociation_energy_of_W(iPr)Cl5⁻_into_these_in_ωB97M-V_eV": 2.08}, {"ion pair": "e⁻ + W(iPr)Cl5 → W(iPr)Cl4⁺ + Cl⁻ + e⁻", "eV": {"ωB97M-V": 6.33, "PBE0-D3(BJ)": 6.33, "r²SCAN-D4": 6.3, "B2GP-PLYP-D3(BJ)": 6.39}, "agreement": "They agree on its sign, and span 0.09 eV (1% of ωB97M-V's).", "of_which_eV": {"zero-point": -0.04, "spin–orbit": -0.02}}]}], "notes": ["In ωB97M-V the lowest dissociative ionisation here is e⁻ + W(iPr)Cl5 → WCl5 + iPr⁺ + 2 e⁻, at 7.93 eV. It's the lowest in the other methods too.", "In ωB97M-V the lowest dissociative attachment here is e⁻ + W(iPr)Cl5 → WCl5⁻ + iPr, at -2.89 eV. It's the lowest in the other methods too."]}, "structures": [{"species": "W(iPr)Cl5", "spin": "singlet", "in_ωB97X-D3(BJ)": {"parts": [{"part": "W", "count": 1, "Hirshfeld_charge_e": 0.56}, {"part": "iPr", "count": 1, "distances_Å": {"W–C": 2.165}, "Hirshfeld_charge_e": -0.01}, {"part": "Cl", "count": 1, "distances_Å": {"W–Cl": 2.345}, "Hirshfeld_charge_e": -0.16}, {"part": "Cl", "count": 2, "distances_Å": {"W–Cl": 2.276}, "Hirshfeld_charge_e": -0.1}, {"part": "Cl", "count": 1, "distances_Å": {"W–Cl": 2.299}, "Hirshfeld_charge_e": -0.14}, {"part": "Cl", "count": 1, "distances_Å": {"W–Cl": 2.264}, "Hirshfeld_charge_e": -0.06}], "angles_degrees": {"C–W–Cl": [77, 82, 86, 114, 153], "Cl–W–Cl": [79, 85, 87, 89, 91, 92, 101, 105, 162, 167]}, "zero_point_energy_eV": 2.763, "atoms_Å": "W 0.000 0.000 0.000; C 0.483 -0.313 -3.209; C 0.537 -0.985 -1.851; C -0.428 -2.186 -1.745; H 1.063 0.620 -3.214; H -0.548 -0.090 -3.516; H 0.923 -0.988 -3.963; H 1.562 -1.328 -1.667; H -1.474 -1.904 -1.932; H -0.126 -2.896 -2.535; H -0.368 -2.735 -0.796; Cl 1.867 1.210 -0.739; Cl -0.070 1.793 1.400; Cl 1.402 -1.473 1.021; Cl -1.657 -1.057 1.192; Cl -1.636 0.861 -1.306"}}, {"species": "W(iPr)Cl5⁺", "spin": "doublet", "⟨S²⟩_in_ωB97M-V": 0.75, "starts_relaxed": {"by the learned potential": 20, "by DFT": 4}, "in_ωB97X-D3(BJ)": {"parts": [{"part": "W", "count": 1, "Hirshfeld_charge_e": 0.55, "Hirshfeld_spin": 0.74}, {"part": "iPr", "count": 1, "distances_Å": {"W–C": 3.81}, "Hirshfeld_charge_e": 0.29, "Hirshfeld_spin": 0.01}, {"part": "Cl", "count": 1, "distances_Å": {"W–Cl": 2.554}, "Hirshfeld_charge_e": 0.09, "Hirshfeld_spin": 0.01}, {"part": "Cl", "count": 2, "distances_Å": {"W–Cl": 2.207}, "Hirshfeld_charge_e": 0.01, "Hirshfeld_spin": 0.1}, {"part": "Cl", "count": 2, "distances_Å": {"W–Cl": 2.198}, "Hirshfeld_charge_e": 0.04, "Hirshfeld_spin": 0.02}], "angles_degrees": {"C–W–Cl": [26, 71, 81, 106, 158], "Cl–W–Cl": [81, 87, 95, 115, 116, 127, 176]}, "zero_point_energy_eV": 2.79, "atoms_Å": "W 0.000 0.000 0.000; C 0.950 -0.768 -4.328; C 1.741 -1.273 -3.141; C 1.267 -2.573 -2.533; H 1.325 0.201 -4.685; H -0.121 -0.683 -4.101; H 1.070 -1.499 -5.143; H 2.816 -1.310 -3.363; H 0.211 -2.525 -2.227; H 1.348 -3.348 -3.311; H 1.889 -2.884 -1.684; Cl 1.767 0.080 -1.842; Cl 0.802 2.024 0.361; Cl 1.162 -1.649 0.873; Cl -1.500 0.079 1.623; Cl -1.491 -0.137 -1.621"}}, {"species": "W(iPr)Cl5⁻", "spin": "doublet", "⟨S²⟩_in_ωB97M-V": 0.76, "starts_relaxed": {"by the learned potential": 20, "by DFT": 3}, "in_ωB97X-D3(BJ)": {"parts": [{"part": "W", "count": 1, "Hirshfeld_charge_e": 0.47, "Hirshfeld_spin": 0.78}, {"part": "iPr", "count": 1, "distances_Å": {"W–C": 2.164}, "Hirshfeld_charge_e": -0.27, "Hirshfeld_spin": 0.0}, {"part": "Cl", "count": 1, "distances_Å": {"W–Cl": 2.391}, "Hirshfeld_charge_e": -0.26, "Hirshfeld_spin": 0.03}, {"part": "Cl", "count": 1, "distances_Å": {"W–Cl": 2.368}, "Hirshfeld_charge_e": -0.28, "Hirshfeld_spin": 0.04}, {"part": "Cl", "count": 1, "distances_Å": {"W–Cl": 2.343}, "Hirshfeld_charge_e": -0.24, "Hirshfeld_spin": 0.06}, {"part": "Cl", "count": 1, "distances_Å": {"W–Cl": 2.318}, "Hirshfeld_charge_e": -0.2, "Hirshfeld_spin": 0.02}, {"part": "Cl", "count": 1, "distances_Å": {"W–Cl": 2.335}, "Hirshfeld_charge_e": -0.21, "Hirshfeld_spin": 0.07}], "angles_degrees": {"C–W–Cl": [79, 88, 107, 160], "Cl–W–Cl": [81, 88, 89, 91, 92, 93, 94, 174]}, "zero_point_energy_eV": 2.726, "atoms_Å": "W 0.000 0.000 0.000; C 0.453 -0.414 -3.169; C 0.535 -1.078 -1.798; C -0.359 -2.336 -1.753; H 1.026 0.523 -3.190; H -0.589 -0.183 -3.437; H 0.864 -1.090 -3.943; H 1.576 -1.387 -1.623; H -1.424 -2.082 -1.876; H -0.075 -3.001 -2.590; H -0.246 -2.906 -0.819; Cl 1.857 1.288 -0.784; Cl 0.022 1.667 1.683; Cl 1.448 -1.421 1.172; Cl -1.782 -1.122 0.966; Cl -1.528 1.217 -1.279"}}], "notes_on_the_results": {"doubts": ["ωB97M-V lies 0.48 eV outside the other functionals' range for e⁻ + W(iPr)Cl5 → WCl5⁻ + iPr⁺ + e⁻ (and over 0.3 eV for the adiabatic electron affinity, the anion's vertical detachment energy and 2 more thresholds), so the main value is unsure. In smaller compounds of transition metals where it did so, CCSD(T) usually lay towards the others.", "The triplet of W(iPr)Cl4⁺ lies too close to its singlet to be sure of its spin."]}, "run_times": ["ωB97X-D3(BJ) relaxations of a neutral species, with its vibrations, and its single points in four functionals and with spin–orbit coupling, and its ions at that structure, its Hartree–Fock orbitals and its dipole in small fields, in PySCF (16 atoms): 1,632 s on 16 vCPUs (Intel Xeon).", "search over the ions' shapes, conformers and spins, with the learned potential OrbMol-v2, 4 runs (6 to 16 atoms): 30 to 128 s each on 4 vCPUs (AMD EPYC).", "ωB97X-D3(BJ) relaxations of a cation, with its vibrations, and its single points in four functionals and with spin–orbit coupling, in PySCF (16 atoms): 1,899 s on 16 vCPUs (AMD EPYC).", "ωB97X-D3(BJ) relaxations of an anion, with its vibrations, and its single points in four functionals and with spin–orbit coupling, in PySCF (16 atoms): 2,924 s on 16 vCPUs (AMD EPYC).", "ωB97X-D3(BJ) relaxations of a neutral species, with its vibrations, and its single points in four functionals and with spin–orbit coupling, and its ions at that structure, its Hartree–Fock orbitals and its dipole in small fields, in PySCF, 2 runs (6 to 15 atoms): 1,777 to 2,428 s each on 8 vCPUs (AMD EPYC, Intel Xeon).", "ωB97X-D3(BJ) relaxations of a cation, with its vibrations, and its single points in four functionals and with spin–orbit coupling, in PySCF, 2 runs (6 to 15 atoms): 1,019 to 2,726 s each on 8 vCPUs (AMD EPYC).", "ωB97X-D3(BJ) relaxations of an anion, with its vibrations, and its single points in four functionals and with spin–orbit coupling, in PySCF, 2 runs (6 to 15 atoms): 2,728 to 3,063 s each on 8 vCPUs (AMD EPYC).", "ωB97X-D3(BJ) relaxations of a neutral species, with its vibrations, and its single points in four functionals and with spin–orbit coupling, and its ions at that structure, its Hartree–Fock orbitals and its dipole in small fields, in PySCF, 2 runs (1 to 10 atoms): 20 to 272 s each on 4 vCPUs (AMD EPYC).", "ωB97X-D3(BJ) relaxations of a cation, with its vibrations, and its single points in four functionals and with spin–orbit coupling, in PySCF, 2 runs (1 to 10 atoms): 14 to 163 s each on 4 vCPUs (AMD EPYC).", "ωB97X-D3(BJ) relaxations of an anion, with its vibrations, and its single points in four functionals and with spin–orbit coupling, in PySCF, 2 runs (1 to 10 atoms): 13 to 250 s each on 4 vCPUs (AMD EPYC).", "search over shapes, conformers and spins, with the learned potential OrbMol-v2 (15 atoms): 52 s on 4 vCPUs (AMD EPYC)."]}